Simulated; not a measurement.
{"formula": "Rb2CuP", "space_group": "Cmcm", "property": "refractive index and optical absorption", "method": {"name": "r²SCAN+rVV10 by independent particles, moved to HSE06's gap, without excitons, local fields, phonons or spin–orbit coupling", "program": "dft", "known_error": "In our tests on 54 crystals with direct gaps over 1.2 eV, it missed the refractive index measured below the gap by 3% on average, while Abbe numbers were about a quarter too high, and absorption near the edge was often only half the measured."}, "notes": ["The onsets share the error of HSE06's gap. In our tests on 80 compounds of Cu or Ag, HSE06 missed the measured gap by 0.35 eV on average, and was usually too narrow.", "The remaining notes are on the crystal's structure and ground state.", "The gap in r²SCAN+rVV10 is typically 20 to 30% too narrow, by our tests."], "caution": "Some of these results are doubtful; see the notes after them.", "structure": {"cell": {"a": 10.296, "b": 7.468, "c": 5.913}, "sites": [["Rb", "8g", 0.1677, 0.354, 0.25], ["Cu", "4a", 0, 0, 0], ["P", "4c", 0, 0.7774, 0.25]], "relaxed_in": "r²SCAN+rVV10", "starting_structure": "a calculated one, made by putting other elements into a structure from the Materials Project or the Crystallography Open Database and relaxing it with the learned potential PET-OMat"}, "values": {"refractive_index_at_long_wavelengths": 2.4, "electronic_permittivity": 5.76, "refractive_index_at_589_nm": 2.77, "refractive_index_at_589_nm_by_polarisation": {"along a": 2.44, "along b": 2.84, "along c": 3.01}, "birefringence_at_long_wavelengths": 0.323, "birefringence_at_589_nm": 0.572, "abbe_number": null, "onset_of_direct_absorption_at_1_per_μm_eV": 2.39, "onset_above_band_gap_eV": 0.51, "onset_of_direct_absorption_at_10_per_μm_eV": 2.7, "direct_absorption_at_589_nm_per_μm": 0.61, "efficiency_of_an_ideal_solar_cell_0.5_μm_thick_by_direct_absorption_percent": 16.8}, "ground_state": {"method": "r²SCAN+rVV10", "program": "dft", "energy_above_hull_meV_per_atom": 0, "magnetic_order": "none"}, "notes_on_the_results": {"notes": ["Every transition is moved up by 0.59 eV, which makes the least direct gap 1.88 eV, as in HSE06. That is also its band gap.", "The transition across r²SCAN+rVV10's least direct gap, at Γ, is weak: its Kane energy 2|p|²/m is 0.30 eV, as a mean over polarisations (0.90 along a, 0.00 along b and 0.00 along c). The first transition at that point whose mean Kane energy is 1 eV or more lies 0.53 eV higher.", "Direct absorption that is under 1 per μm, but can still matter in a thick piece, begins at the least direct gap of 1.88 eV.", "Some polarisation reaches 1 per μm at 1.91 eV, and at 2.41 eV all of them do, a spread of 0.50 eV. By axis, it is first reached at 1.91 eV along a, 2.41 eV along b and 2.40 eV along c. In between, the strongest absorption falls back to 1.9 per μm, at 2.36 eV.", "Up to 9 eV, the mean ε₂, smoothed by 0.1 eV, has peaks of 7.1 at 3.0 eV, 9.1 at 4.0 eV and 4.9 at 6.1 eV.", "Light of 589 nm lies above the direct gap, so the index there is the real part of a complex one, which we haven't tested and which can change fast with the wavelength. The mean index rises by 0.5061 from 656 to 486 nm, for an Abbe number of 3.5, which doesn't count, since the crystal absorbs at or near those wavelengths.", "Sunlight (AM1.5G) offers 17.6 mA/cm² above the band gap of 1.88 eV, of which a film 500 nm thick on a mirror, with no reflection at its front, absorbs 11.6. With only the radiative loss of a perfect absorber with that gap, a film's efficiency would be 16.8%."]}, "run_times": {"this_property": ["HSE06 single point with band energies (8 atoms, 105 k-points, bands at 5 k-points): 30 s on 16 vCPUs (Intel Xeon).", "r²SCAN+rVV10 single point with independent-particle optics (8 atoms, 72 k-points, 36-point k-mesh for the optics, 83 bands, k·p interpolation between the k-points): 47 s on 4 vCPUs (Intel Xeon).", "r²SCAN+rVV10 single point with independent-particle optics (8 atoms, 72 k-points, 1 k-point for the optics, 14 empty bands): 25 s on 4 vCPUs (Intel Xeon).", "Together these used 13 vCPU-minutes."]}}